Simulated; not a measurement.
{"formula": "Sr2CoRuO6", "space_group": "C2/m", "property": "Mössbauer parameters", "of": {"nucleus": "99Ru"}, "method": {"name": "r²SCAN", "program": "dft", "known_error": "In our tests its isomer shifts missed 11 measured ones by 0.06 mm/s on average, of a range of 1.9."}, "notes": ["The parameters are for atoms at rest. Velocities are for the γ ray of 89.4 keV. They are calculated without the U, on the structure and in the magnetic order that r²SCAN+U gave. The coupling is eQVzz, for the excited level's tabulated quadrupole moment Q of +231 mb (Stone, IAEA, INDC(NDS)-0833, 2021).", "The hyperfine field rests on the calculated magnetic order, leaves out its orbital and dipolar parts, which can be as large, and isn't given as a value. In our tests on two oxides, with parallel spins, it was 0.9 and 2.9 times the measured one.", "The isomer shift is against Ru metal, from the density at the nucleus by a straight line that is fitted to the measured shifts of 11 sites. Four of those are complex ions, which we calculated in salts of our own choice. We haven't compared this nucleus's calculated couplings with measured ones.", "The gradients are those of the magnetic state, whose order, uneven filling of the orbitals or slight distortion can give a site a gradient or an asymmetry that the structure's symmetry forbids.", "The gradient at Ru depends on how its open d shell is filled, which spin–orbit coupling, left out here, can change. In our tests on four salts of Fe with nearly degenerate d orbitals, the splittings were mostly 1.6 to 3 times too large.", "The remaining notes are on the crystal's structure and ground state.", "A non-collinear magnetic order, of which none was calculated, may be lower.", "r²SCAN+U can choose the wrong magnetic order, or give one to a crystal that really has none.", "With a U, an order of the d orbitals can distort a crystal far more than it really does."], "caution": "The crystal's structure or ground state is in some doubt; see the notes after the results.", "structure": {"cell": {"a": 7.563, "b": 8.01, "c": 5.456, "beta": 133.59}, "sites": [["Sr", "4g", 0, 0.2493, 0], ["Co", "2c", 0, 0, 0.5], ["Ru", "2d", 0, 0.5, 0.5], ["O", "4h", 0, 0.2575, 0.5], ["O", "4i", 0.2135, 0, 0.4365], ["O", "4i", 0.2884, 0, 0.0131]], "relaxed_in": "r²SCAN+U (U = 2.3 eV on Co)", "starting_structure": "a calculated one from the Materials Project"}, "values": {"sites": {"Ru": {"isomer_shift_mm_per_s": 0.04, "quadrupole_coupling_mm_per_s": 0.45, "Vzz_1e21_V_per_m2": 5.77, "asymmetry": 0.29, "Vzz_axis": "towards a neighbouring O", "contact_hyperfine_field_T": null}}}, "ground_state": {"method": "r²SCAN+U", "program": "dft", "energy_above_hull_meV_per_atom": 0, "magnetic_order": "antiferromagnetic", "kind_of_order_is_decided_in_this_method": false}, "notes_on_the_results": {"notes": ["At Ru the calculation gives a contact hyperfine field of size 41.7 T.", "By Löwdin's projections, Ru's d orbitals hold 6.00 electrons, and dxy + dx²−y² − (dxz + dyz)/2 − dz² is +0.08, with z along the axis of Vzz. These counts move charge from anions to cations, so they compare only between sites with like neighbours, and to about 0.03 electron. A positive imbalance makes Vzz more positive, but uneven p orbitals, which aren't counted, often outweigh it.", "The remaining notes are on the crystal's structure and ground state.", "The crystal's relaxation began in space group R-3 with 10 atoms in the primitive cell, and didn't keep that symmetry.", "The electrons with a U may settle in several states, and this is the lowest that a search found in this cell.", "The crystal has moments on Ru, which has no U, and in our tests on such compounds the gap in r²SCAN+U was typically a third of HSE06's.", "The ground state leaves out spin–orbit coupling, which is strong on Ru, and can change or remove the moments, and with them the order and any gap."]}, "run_times": {"this_property": ["r²SCAN single point, 3 runs (20 atoms, spin-polarised): from 38 s (36 k-points) to 1.8 min (150 k-points) on 16 vCPUs (AMD EPYC), summing to 4.0 min.", "r²SCAN single point with electric field gradients (20 atoms, 150 k-points, spin-polarised): 90 s on 16 vCPUs (AMD EPYC).", "Together these used 88 vCPU-minutes."]}}